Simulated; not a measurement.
{"step": "SiHCl3* → SiCl3* + H*", "covered_by": "Cl*, 14 in the cell, or 10.3 a nm²", "face": "C54-TiSi₂(111)", "about": "Part of a network of reactions for the thermal atomic layer deposition of TiSi2 on itself. The slab was cut from the crystal at rev-vdW-DF2's lattice (a = 4.805, b = 8.267, c = 8.541 Å), and is 6.9 Å thick, with its lowest 42% of atoms held and Si outermost. In rev-vdW-DF2 it had the lowest surface energy of 26 endings of 9 low-index faces that aren't polar, each in its smallest cell, at chemical potentials midway between those of the film's equilibria with its two neighbouring solids. In rev-vdW-DF2's tests of this slab with Cl, CO and an adatom, a finer k-mesh than the energies' moved an energy of adsorption by up to 0.01 eV (1.1%), a wider cell (where the site was the same) by 0.006 eV (0.5%), and more held layers by 0.04 eV (3.5%), where the percentages are of those energies' mean size. The film is taken to be this form of the crystal, though it may grow in another, or be amorphous.", "method": "Plane-wave PAW DFT in our DFT code. rev-vdW-DF2 made the structures and vibrations, from starts that learned potentials proposed, and r²SCAN+rVV10, optB88-vdW and RPBE are single points on those structures. optB88-vdW is close kin to rev-vdW-DF2, so their agreement shows little. RPBE has no dispersion, so it binds large fragments too weakly, to the slab and to each other. A star marks what is adsorbed. Energies are electronic, with no zero-point energy unless they say so. PET-MAD ran with D3 dispersion. The slab is Ti24Si48, with its lowest 30 atoms held, in a cell of 1.36 nm² by 27.5 Å, with a dipole correction. Its k-mesh is 2×2 shifted for structures and 3×3 for energies, which are extrapolated from a Gaussian smearing of 0.2 eV. Each energy had a search for lower electronic states. rev-vdW-DF2's also tested for a magnet, and the other methods have spin only where it found one. In a bond or a structure the slab's atoms are marked (s) and the layer's (l), and z is from the slab's highest atom under the layer alone. Atoms count as bonded within 1.22 times the sum of their covalent radii plus 0.1 Å, and hollows of different stacking aren't told apart. Wavenumbers are with the slab held still, so by the reduced mass the stretch of a bond to one of its atoms is too low, by up to about half where that atom is much the lighter. The layer is held still too, so the stretch of a heavy atom's bond to one of its light atoms can be several times too low. The layer's copies are spectators, and whatever the equation names is added to them. Every structure has that same count, which stay whole on the slab but are arranged anew, and its energy is taken against the layer alone, as its own search arranged it, which needn't be the lowest way. What is added can squeeze the spectators into the rest of a small cell, which can cost more than on a wide face at this coverage. Only a metal atom that is added, bare or in a complex, may bond to spectators, and not if one of its ligands is their like. Any other bond to one counts as another species, and so as another step. Whether such a layer would form, or last at a process's temperature, isn't tested here. Each reactant and product is at its lowest found, in a cell of its own with the whole layer. But SiHCl3* was sought by landing the free molecule, so a lower form may lie behind a barrier. A path may pass through such a form, and the values still count from the given one.", "the_layer_alone_in_rev-vdW-DF2": {"copies_by_their_bonds": {"Cl to 1 Si and 1 Ti": 6, "Cl to 1 Si": 6, "Cl to 1 Si and 2 Ti": 2}, "it_rebuilds_the_face": "It moves atoms of the slab by up to about 1.6 Å."}, "search": "The learned potential PET-MAD began 18 scans and 40 guesses with the bonds half made, tried tops in 64 further arrangements of the spectators, and refined the lowest. DFT tried 3 of its lowest paths, and a lower one may exist. Moves between sites, of the spectators too, are taken to be faster than the step.", "known_errors": ["Against 15 barriers of small molecules on Ru, Rh, Ir and NiAl, derived from measurements (three are those of functionals that match molecular beams, one of them RPBE), the mean absolute error was 0.41 eV (46% of the mean size) in rev-vdW-DF2, 0.50 (55%) in r²SCAN+rVV10, 0.35 (39%) in optB88-vdW and 0.16 (18%) in RPBE. On average rev-vdW-DF2 put the 7 from the gas 0.56 eV (77%) too low, the 5 splittings on the surface 0.29 eV (31%) too low and the 3 recombinations 0.28 eV (22%) too high. In rev-vdW-DF2, 29 differences between them of over 0.2 eV (0.87 on average) were 58% off, and 86% had the right sign. So rev-vdW-DF2 missed our pass mark (0.2 eV and 25%, with differences under 50% off and 85% right in sign). RPBE met it. Trends between faces are barely tested. No measured case had a halogen, a precursor or a large ligand, or was on Mo or a silicide.", "That check is of clean faces. Among spectators only two values were checked, water's binding among O on Ru and CO's barrier to burning among O on Rh (with 0.44 of a layer, against the measured 0.5), and the mean absolute error was 0.18 eV (20% of the mean size) in rev-vdW-DF2, 0.33 (37%) in r²SCAN+rVV10, 0.18 (21%) in optB88-vdW and 0.27 (30%) in RPBE. These are too few for a pass.", "A lower arrangement may exist. A fragment that is no step's reactant has seldom had such a start.", "Of 161 random states and tops on covered faces, a search twice as long from another seed found one lower by over 0.1 eV for 29 (18%), by 1.12 eV at most, and only a higher one for 25. It found one for 1 of the 2 that had none.", "In 14 random cases with no spin in the narrower cells, VASP's r²SCAN+rVV10 gave the saddles' heights over their two ends within 0.008 eV of this program's on average (1.0% of their mean size), and 0.04 eV at worst."], "outcome": "The top is a saddle that was converged on DFT's forces, with a negative curvature along its mode. DFT relaxations from its two sides gave the structures before and after it. Those could stop at 0.05 eV/Å, so either may be a shelf and no true minimum.", "top_above_the_reactants_eV": {"covered": {"r²SCAN+rVV10": 1.95, "RPBE": 1.77}}, "top_above_the_free_molecule_eV": {"covered": {"r²SCAN+rVV10": 1.54, "optB88-vdW": 1.08, "RPBE": 2.04, "signs": "agree"}}, "rates": {"about": "By transition-state theory, at kT/h over the highest in free energy of the top and the two sides, with no tunnelling, diffusion or count of equivalent paths. Where two fragments meet, a constant is per site, and is to be multiplied by both coverages. The adsorbate's atoms vibrate harmonically on a rigid slab, with imaginary modes and those under 50 cm⁻¹ raised to that, which understates the entropy of what is loosely bound. They leave out the layer's own vibrations and the entropy of its arrangements. The products apart have no energy here, so no rise to them is counted.", "°C": [200, 300, 400], "forward": {"rev-vdW-DF2_zero_point_change_to_the_top_eV": -0.1, "rev-vdW-DF2_prefactor_over_the_top_at_300_°C_per_s": "5.1e+12", "log10_rate_constant_per_s": {"rev-vdW-DF2": [-8.0, -4.3, -1.7], "r²SCAN+rVV10": [-7.2, -3.6, -1.2], "optB88-vdW": [-3.7, -0.8, 1.3], "RPBE": [-5.3, -2.1, 0.2], "range": [4.3, 3.5, 3.0], "range_without_RPBE": [4.3, 3.5, 3.0]}}, "from_the_gas": {"about": "Of an ideal gas that is trapped at every collision, and then either leaves or takes this step, on 15 sites a nm². It assumes a free way to where the path begins, which may be a ready hole in the layer, so the real chance may be orders of magnitude lower.", "collisions_per_site_and_s_at_10_Pa": [6900.0, 6300.0, 5800.0], "log10_chance_per_collision_if_the_way_in_is_free": {"rev-vdW-DF2": [-20.3, -17.2, -14.9], "r²SCAN+rVV10": [-19.4, -16.4, -14.3], "optB88-vdW": [-14.4, -12.3, -10.8], "RPBE": [-24.6, -20.8, -18.0], "range": [10.2, 8.5, 7.2], "range_without_RPBE": [5.9, 4.9, 4.1]}}}, "in_rev-vdW-DF2": {"apart": {"SiHCl3*": "it lies clear of the slab", "H*": "H to 2 Si"}, "along_the_path": {"before": {"eV_against_the_top_on_the_structures_mesh": -1.53, "parting_Si2–H3_Å": 1.48, "bonded": "it lies clear of the slab"}, "top": {"eV_against_the_top_on_the_structures_mesh": 0.0, "parting_Si2–H3_Å": 2.26, "bonded": "H to 1 Si"}, "after": {"eV_against_the_top_on_the_structures_mesh": -1.18, "parting_Si2–H3_Å": 3.0, "bonded": "Si to 1 Si; H to 1 Si and 1 Ti"}}, "at_the_top": {"bonds_to_the_slab_Å": {"H3–Si(s)": [1.57]}, "own_bonds_Å": {"Cl1–Si2": 2.08, "Si2–Cl4": 2.07, "Si2–Cl5": 2.09}, "bader_charge_e": -0.61, "bader_charges_e": {"Cl1": -0.7, "Si2": 2.02, "H3": -0.53, "Cl4": -0.7, "Cl5": -0.7}, "work_function_eV": {"the_layer_alone": 5.46, "with_it": 5.52}, "wavenumbers_cm-1": "844i 41 43 55 60 73 81 164 170 226 413 505 520 655 1695", "to_the_nearest_spectators_Å": ["H3–Cl(l) 2.55", "Cl5–Cl(l) 3.34", "Cl1–Cl(l) 3.37"], "structure_Å": "Cl1 0.00 0.00 4.15; Si2 -1.09 1.14 2.79; H3 -1.33 0.39 0.67; Cl4 -0.68 3.11 3.27; Cl5 -3.07 0.81 3.33; Si(s) -0.01 0.18 -0.15; Cl(l) -3.01 -1.54 0.68; Cl(l) -4.15 1.91 0.38; Cl(l) 2.67 1.21 2.48"}}, "notes": ["The clean face's top is no saddle.", "In RPBE the reactant lies above the free molecule at this structure, so barriers and rates from that state mean little there."], "doubts": ["Some of these results are doubtful; see the notes after them."], "notes_on_the_results": {"doubts": ["SiHCl3*, with the layer, moves an atom of the slab by about 1.91 Å, so it doesn't simply lie on the face as that was cut.", "H*, with the layer, moves an atom of the slab by about 2.08 Å, so it doesn't simply lie on the face as that was cut.", "In rev-vdW-DF2 1 of 4 starts of H* didn't stay as they were. The lowest of those moved an atom of the surface by 2.3 Å, 0.01 eV below the given state, which may be short-lived.", "The top, with the layer, moves an atom of the slab by about 2.05 Å, so it doesn't simply lie on the face as that was cut."]}, "run_times": ["a search for a fragment's layers with the learned potential PET-MAD (96 atoms): 2,036 s on 16 vCPUs (AMD EPYC).", "anneals by molecular dynamics, and relaxations with a learned potential, and not DFT (86 atoms): 77 s on one shared H100.", "relaxations with a learned potential, and not DFT (86 atoms): 2 s on one shared H100.", "rev-vdW-DF2 relaxation of a slab in our DFT code, 5 runs (86 atoms): 74 to 157 s each on 16 vCPUs (AMD EPYC, Intel Xeon).", "rev-vdW-DF2 single point on a slab in our DFT code, with a search for lower electronic states, 4 runs (86 to 91 atoms): 29 to 696 s each on 16 vCPUs (AMD EPYC, Intel Xeon).", "a search for a fragment's poses with the learned potential PET-MAD (77 atoms): 491 s on 16 vCPUs (AMD EPYC).", "a search for a step's saddles with the learned potential PET-MAD, 2 runs (77 to 91 atoms): 1,302 to 1,964 s each on 16 vCPUs (AMD EPYC).", "a search for a fragment's poses among spectators with the learned potential PET-MAD (91 atoms): 603 s on 16 vCPUs (Intel Xeon).", "rev-vdW-DF2 search for a saddle and its ends in our DFT code, with the learned potential PET-MAD choosing the steps (91 atoms): 2,106 s on 16 vCPUs (Intel Xeon).", "r²SCAN+rVV10 single point on a slab in our DFT code, with a search for lower electronic states, 2 runs (86 to 91 atoms): 132 to 190 s each on 16 vCPUs (AMD EPYC, Intel Xeon).", "optB88-vdW single point on a slab in our DFT code, with a search for lower electronic states, 2 runs (86 to 91 atoms): 48 to 75 s each on 16 vCPUs (AMD EPYC, Intel Xeon).", "RPBE single point on a slab in our DFT code, with a search for lower electronic states, 2 runs (86 to 91 atoms): 40 to 45 s each on 16 vCPUs (AMD EPYC, Intel Xeon).", "rev-vdW-DF2 force constants of an adsorbate by finite differences in our DFT code (91 atoms): 678 s on 16 vCPUs (AMD EPYC)."]}